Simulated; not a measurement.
{"formula": "WSi2", "space_group": "I4/mmm", "property": "a structure, formation energy and energy above competing phases from up to four learned potentials", "method": {"name": "a look by learned potentials, starting from the crystal as relaxed in r²SCAN", "program": "UPET 0.3.1; MACE 0.3.16; ASE 3.30", "run_in": "the learned potential PET-MAD", "as_run": ["Learned potentials relaxed the crystal again, with its symmetry kept, so the structure and all values here come from their relaxations and not from DFT's. They give no moments and no gap. This is PET-MAD's structure."], "in_general": "Up to four learned potentials, and not DFT, relax the crystal, its elements and its likeliest competing phases: PET-MAD 1.6 and PET-OMATPES, which learned r²SCAN, and PET-OMat and MACE-MPA-0, which learned PBE. The first that suits it gives the values. None has dispersion or tells magnetic orders apart. For nine in ten dense, nonmagnetic crystals, volume was within 1% of r²SCAN's, and energy above competing phases within 25 meV per atom. ASE relaxes each structure, and our own scripts compare their energies. A gas is taken as a solid, with a fixed correction to r²SCAN's gas in the potentials that learned that functional."}, "notes": ["potential | learned from | space group | volume (Å³ per atom) | formation energy (eV per atom) | height above the lowest mixture (meV per atom)", "Fixed settings of the potentials' relaxations of a crystal and its competing phases, unless a run says otherwise: BFGS moves the atoms and the cell together, in steps of up to 0.15 Å, until the forces are under 0.003 eV/Å or ten energies in a row lie within 0.04 meV per atom. It stops after 300 steps, or fewer in a cell of over 20 atoms, and has then settled only if its energy moved by under 2 meV per atom in the last fifth of those steps."], "values": {"volume_in_a_learned_potential_at_its_own_relaxed_structure_in_Å³_per_atom": 13.33, "formation_energy_in_a_learned_potential_at_its_own_relaxed_structures_in_eV_per_atom": -0.311, "energy_above_competing_phases_in_a_learned_potential_at_its_own_relaxed_structures_in_meV_per_atom": -119}, "structure": {"cell": {"a": 3.212, "c": 7.803}, "sites": [["W", "2a", 0, 0, 0], ["Si", "4e", 0, 0, 0.3349]], "relaxed_in": "r²SCAN", "starting_structure": "a measured one from the Crystallography Open Database"}, "notes_on_the_results": {"notes": ["Learned potentials relaxed the crystal again, with its symmetry kept, so the structure and all values here come from their relaxations and not from DFT's. They give no moments and no gap. This is PET-MAD's structure.", "Relaxed WSi₂: space group I4/mmm, 3 atoms in the primitive cell, 13.33 Å³ per atom, 9.97 g/cm³", "{\"group\": \"I4/mmm\", \"cell\": {\"a\": 3.195, \"c\": 7.834}, \"sites\": [[\"W\", \"2a\", 0, 0, 0], [\"Si\", \"4e\", 0, 0, 0.3346]]}", "Neighbours: W has 10 Si (8 at 2.60 and 2 at 2.62 Å) and 4 W at 3.20 Å. Si has 5 Si (1 at 2.59 and 4 at 2.62 Å) and 5 W (4 at 2.60 and 1 at 2.62 Å).", "PET-MAD | r²SCAN | I4/mmm | 13.33 | −0.311 | −119", "PET-OMATPES | r²SCAN | I4/mmm | 13.44 | −0.300 | −93", "PET-OMat | PBE | I4/mmm | 13.67 | −0.330 | −98", "MACE-MPA-0 | PBE | I4/mmm | 13.51 | −0.366 | −132", "Each potential's energies are on its own scale. It relaxed the elements too, and the listed phase that was likeliest to compete: one compound of another formula. In PET-MAD the energy above these competing phases is −119 meV per atom, which is the height above the mixture.", "In each potential, the lowest mixture is 78% W₃Si₄ (from Alexandria, space group I4/mmm) and 22% elemental Si (space group Fd-3m), by atoms.", "Relaxing the crystal took 8 steps in PET-MAD, 7 steps in PET-OMATPES (from PET-MAD's result), 7 steps in PET-OMat and 7 steps in MACE-MPA-0."]}, "run_times": {"this_calculation": ["The learned potentials MACE-MPA-0, PET-MAD, PET-OMat and PET-OMATPES, relaxation in each, 6 runs: from 21 s to 29 s (both of those: 3 atoms) on 4 vCPUs (AMD EPYC), summing to 2.6 min."]}}